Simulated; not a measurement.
{"formula": "ThCr4Al8", "space_group": "I4/mmm", "property": "plasma frequency and Fermi velocity", "method": {"name": "r²SCAN", "program": "The DFT code and BoltzTraP2 26.3.1", "known_error": "In our tests on 28 metals, its plasma frequencies missed the measured ones by 13% in the median and were mostly too high, most of all in the magnets Fe and FeSn, at 1.7 and 2.6 times the measured."}, "notes": ["BoltzTraP2 interpolated the bands from 140 irreducible k-points. The sums over the Fermi surface are at 300 K, without spin–orbit coupling. The plasma frequency is Drude's, unscreened. All electrons are taken to have one mean free path λ, which isn't calculated. Correlations that make electrons heavier are left out.", "These are the figures of the magnetic order that is given, and can change much with that order.", "The remaining notes are on the crystal's structure and ground state.", "r²SCAN puts the magnetic metals Cr, Fe and Co too low in energy beside many of their compounds, so one that has been made can seem unstable, most of all where that element is among its competing phases.", "r²SCAN can give a metal moments that are too large, or that the real one lacks, and can choose the wrong order."], "values": {"plasma_frequency_eV": 2.22, "rms_fermi_velocity_1e5_m_per_s": 2.93, "resistivity_times_mean_free_path_1e-16_ohm_m2": 31.3, "lowest_plasma_frequency_eV": 1.79, "highest_plasma_frequency_eV": 2.4, "resistivity_times_mean_free_path_along_best_axis_1e-16_ohm_m2": 27.2, "resistivity_times_mean_free_path_along_worst_axis_1e-16_ohm_m2": 45.1}, "structure": {"cell": {"a": 9.096, "c": 5.186}, "sites": [["Th", "2a", 0, 0, 0], ["Cr", "8f", 0.25, 0.25, 0.25], ["Al", "8i", 0.3529, 0, 0], ["Al", "8j", 0.2753, 0.5, 0]], "relaxed_in": "r²SCAN", "starting_structure": "a calculated one from the Materials Project"}, "ground_state": {"method": "r²SCAN", "program": "dft", "energy_above_hull_meV_per_atom": 6, "magnetic_order": "antiferromagnetic"}, "notes_on_the_results": {"notes": ["The plasma frequency is 2.40 eV in the ab plane and 1.79 along c, with a root mean square of 2.22. On their own k-mesh, these sums have 0.36 states per eV and atom at the Fermi level.", "The resistivity times λ is 27.2 × 10⁻¹⁶ Ω m² in the ab plane and 45.1 along c, with a harmonic mean of 31.3."]}, "run_times": {"this_property": ["r²SCAN single point with band energies, 5 runs (26 atoms, 250 k-points, spin-polarised): from 37 s (bands at 30 k-points) to 88 s (bands at 320 k-points) on 16 vCPUs (AMD EPYC), summing to 5.2 min.", "BoltzTraP2, band interpolation and Boltzmann transport, 3 runs (26 atoms): from 3 s (18 bands, 60 irreducible k-points) to 5 s (20 bands, 140 irreducible k-points) on 4 vCPUs (AMD EPYC), summing to 12 s.", "Together these used 85 vCPU-minutes."]}}